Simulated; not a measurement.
{"material": "amorphous Si₀.₆Hf₀.₄O₂ on 3C-SiC", "family": "amorphous insulators on silicon, germanium and other cubic channels", "design": {"channel": "3C-SiC", "host": "Si", "guest": "Hf", "share": 0.4, "nitrogen": 0}, "what": "one cell of amorphous Si₀.₆Hf₀.₄O₂", "formula": "Hf14O70Si21", "method": "Quenched from the melt with the learned potential PET-MAD, which also gave the vibrations, and relaxed with its cell in r²SCAN (our DFT code). The gap with vibrations is from one snapshot, so its difference from the gap at rest is noisy. A gap is at Γ. It passes over one filled level for every 20 anions, and up to as many empty ones that are spread over fewer than ten atoms. The optical permittivity is from r²SCAN in VASP.", "check_against_measurements": {"summary": "This method failed its check, against internal photoemission from one group on 12 channels and photoemission from seven groups on silicon. Between channels, a change in the insulator's conduction edge over the channel's valence edge was 0.68 eV off (root mean square), where 0.5 was allowed and predicting no change gives 0.70. A change of insulator was 0.69 eV off for electrons, against 0.64, and 0.87 for holes, against 0.92. Without silica, both were about twice as far off as predicting no change. Against internal photoemission, the conduction edges of insulators other than silica lay 0.5 eV too low on silicon, on average, and 0.5 eV too high on germanium. Barriers for holes were 0.7 eV too high on average, and Al₂O₃'s and HfO₂'s on silicon 0.9 to 2.3 eV too high. Nine of the alloy channels weren't compared, SiGe among them. The channel's gap, which the barrier for electrons subtracts, is unchecked, as are the density, the permittivity and the bonds.", "properties": {}}, "caveats": ["By our own rule, a cell is partly crystallised if its cations' strongest Bragg peak is over half a perfect crystal's. Glassy ones have 0.15 to 0.4 of it, and some lie between.", "The hybrid's gaps of these glasses can miss those of real films by about 2 eV either way. Silica's is 9.9 eV against a measured 8.9 (Afanas'ev and Stesmans, 2000)."], "quench_ps": 13.8, "partly_crystallised": false, "density_g_cm3": 4.181, "optical_permittivity_zz": 2.547, "gap_ev": {"r2scan": 4.886, "hse06": 6.002, "dielectric_dependent_pbe0": 8.16, "dielectric_dependent_pbe0_with_vibrations": 7.503}, "cations": {"Hf": {"anions_around": 5.214, "median_bond_angstrom": 2.019}, "Si": {"anions_around": 4.0, "median_bond_angstrom": 1.622}}, "largest_force_left_ev_angstrom": 0.033, "structure_from_learned_potential": {"lattice_angstrom": [[11.819, 0.0, 0.0], [0.0, 11.819, 0.0], [0.0, 0.0, 11.819]], "sites_fractional": [["O", 0.1886, 0.1945, 0.0683], ["Hf", 0.5766, 0.8851, 0.4629], ["Si", 0.0656, 0.5148, 0.826], ["O", 0.3255, 0.4731, 0.7073], ["Hf", 0.641, 0.5967, 0.6219], ["O", 0.8568, 0.1583, 0.5878], ["O", 0.6915, 0.7476, 0.5221], ["Hf", 0.7637, 0.4162, 0.3664], ["O", 0.4967, 0.8227, 0.8223], ["O", 0.6446, 0.2109, 0.671], ["Si", 0.3288, 0.5794, 0.6208], ["O", 0.3499, 0.9617, 0.7552], ["O", 0.6187, 0.1029, 0.9578], ["Si", 0.2675, 0.934, 0.8606], ["O", 0.2805, 0.6951, 0.6757], ["O", 0.7118, 0.865, 0.8609], ["O", 0.0093, 0.2481, 0.9464], ["O", 0.5734, 0.4595, 0.6848], ["O", 0.8306, 0.6697, 0.3371], ["Si", 0.6139, 0.7674, 0.8673], ["O", 0.3687, 0.7627, 0.1586], ["O", 0.5739, 0.3612, 0.3191], ["Si", 0.5121, 0.2108, 0.6206], ["O", 0.6361, 0.5449, 0.445], ["O", 0.2482, 0.5447, 0.5106], ["O", 0.5702, 0.0133, 0.7366], ["O", 0.8792, 0.8526, 0.4531], ["Si", 0.3942, 0.092, 0.4376], ["O", 0.7278, 0.4348, 0.8664], ["O", 0.1638, 0.4276, 0.3333], ["O", 0.6824, 0.8392, 0.3338], ["Si", 0.5244, 0.1998, 0.9845], ["Si", 0.209, 0.6047, 0.028], ["Si", 0.8222, 0.461, 0.7722], ["O", 0.1806, 0.8344, 0.8244], ["O", 0.0679, 0.3711, 0.1344], ["O", 0.7928, 0.5405, 0.6668], ["O", 0.6272, 0.6544, 0.7886], ["Si", 0.2663, 0.8308, 0.0864], ["O", 0.2353, 0.9169, 0.1865], ["Si", 0.2668, 0.1659, 0.9589], ["O", 0.325, 0.8859, 0.9765], ["O", 0.8457, 0.3278, 0.7171], ["O", 0.4809, 0.0977, 0.5433], ["O", 0.8669, 0.0752, 0.3218], ["O", 0.7391, 0.3339, 0.5119], ["Si", 0.0614, 0.2474, 0.0748], ["Hf", 0.5666, 0.4459, 0.8473], ["O", 0.4846, 0.8578, 0.6008], ["O", 0.0274, 0.0082, 0.5057], ["Si", 0.4728, 0.3166, 0.3962], ["Hf", 0.9713, 0.2184, 0.7886], ["O", 0.9046, 0.4857, 0.4214], ["O", 0.2109, 0.0535, 0.8976], ["Si", 0.9329, 0.1905, 0.2855], ["Si", 0.1103, 0.4727, 0.2141], ["O", 0.2189, 0.3186, 0.5248], ["Hf", 0.2523, 0.3189, 0.7154], ["O", 0.8546, 0.1033, 0.813], ["O", 0.2119, 0.5395, 0.1495], ["Si", 0.7653, 0.2569, 0.616], ["Si", 0.7731, 0.771, 0.4077], ["O", 0.9306, 0.4998, 0.8432], ["O", 0.2126, 0.8316, 0.413], ["O", 0.5125, 0.3091, 0.5237], ["Si", 0.2433, 0.4258, 0.4423], ["Hf", 0.0602, 0.8325, 0.4783], ["O", 0.5601, 0.2655, 0.0983], ["O", 0.1028, 0.1912, 0.6787], ["Hf", 0.5908, 0.4197, 0.155], ["O", 0.8429, 0.2899, 0.2939], ["O", 0.0884, 0.6323, 0.7609], ["Si", 0.1607, 0.7416, 0.7255], ["Hf", 0.8491, 0.0267, 0.4752], ["O", 0.2571, 0.2699, 0.8725], ["Hf", 0.7012, 0.0303, 0.8367], ["Hf", 0.1184, 0.1533, 0.5089], ["Hf", 0.3344, 0.853, 0.3119], ["O", 0.4121, 0.2015, 0.3555], ["O", 0.1716, 0.7365, 0.0526], ["O", 0.2629, 0.0802, 0.4675], ["O", 0.0868, 0.8083, 0.6342], ["Hf", 0.4872, 0.5839, 0.3911], ["O", 0.5407, 0.5025, 0.0103], ["O", 0.1253, 0.5332, 0.9482], ["Si", 0.4755, 0.9148, 0.7236], ["O", 0.6895, 0.9968, 0.5063], ["O", 0.5901, 0.7334, 0.9978], ["O", 0.9837, 0.1725, 0.1589], ["O", 0.3366, 0.611, 0.9789], ["Hf", 0.4708, 0.6483, 0.071], ["O", 0.0089, 0.5603, 0.2404], ["O", 0.3977, 0.1439, 0.9948], ["O", 0.4953, 0.5595, 0.2186], ["O", 0.3793, 0.4242, 0.3926], ["O", 0.7335, 0.4686, 0.2047], ["O", 0.4527, 0.6043, 0.5642], ["O", 0.0315, 0.6765, 0.4292], ["Si", 0.9478, 0.5974, 0.3588], ["O", 0.524, 0.2924, 0.8826], ["O", 0.4392, 0.9768, 0.3726], ["O", 0.0354, 0.2092, 0.3783], ["O", 0.4013, 0.2342, 0.6943], ["O", 0.0999, 0.4005, 0.7596], ["O", 0.4606, 0.7491, 0.3755]]}, "structure_after_r2scan": {"lattice_angstrom": [[11.56, -0.239, 0.018], [-0.239, 12.115, -0.25], [0.018, -0.25, 11.944]], "sites_fractional": [["O", 0.1821, 0.1965, 0.0623], ["Hf", 0.5746, 0.8759, 0.4684], ["Si", 0.0642, 0.5125, 0.8297], ["O", 0.3084, 0.4765, 0.7009], ["Hf", 0.6403, 0.5999, 0.6273], ["O", 0.8577, 0.1609, 0.577], ["O", 0.6865, 0.7441, 0.5128], ["Hf", 0.7658, 0.4121, 0.3672], ["O", 0.504, 0.8297, 0.8271], ["O", 0.6442, 0.2261, 0.6671], ["Si", 0.325, 0.5785, 0.6189], ["O", 0.3532, 0.9617, 0.7671], ["O", 0.6178, 0.1055, 0.9738], ["Si", 0.2628, 0.9318, 0.8659], ["O", 0.2801, 0.6944, 0.6712], ["O", 0.7216, 0.8849, 0.8826], ["O", 0.0013, 0.2515, 0.9488], ["O", 0.5527, 0.4905, 0.7161], ["O", 0.8286, 0.673, 0.3268], ["Si", 0.6275, 0.7821, 0.8634], ["O", 0.3854, 0.7669, 0.1509], ["O", 0.5759, 0.3594, 0.3173], ["Si", 0.5121, 0.2247, 0.6156], ["O", 0.6352, 0.5402, 0.4463], ["O", 0.2492, 0.5422, 0.5038], ["O", 0.5791, 0.0171, 0.7453], ["O", 0.8784, 0.8535, 0.4491], ["Si", 0.399, 0.0905, 0.4376], ["O", 0.7238, 0.4232, 0.8608], ["O", 0.1586, 0.4266, 0.331], ["O", 0.679, 0.8365, 0.3319], ["Si", 0.5182, 0.1953, 0.9876], ["Si", 0.2155, 0.5975, 0.0322], ["Si", 0.8193, 0.4561, 0.7692], ["O", 0.1793, 0.8278, 0.8245], ["O", 0.0644, 0.3685, 0.1345], ["O", 0.7846, 0.5263, 0.6659], ["O", 0.6632, 0.7009, 0.7601], ["Si", 0.2748, 0.8259, 0.0879], ["O", 0.2365, 0.9009, 0.1944], ["Si", 0.2571, 0.1621, 0.952], ["O", 0.3195, 0.8921, 0.9816], ["O", 0.8523, 0.3289, 0.7125], ["O", 0.4827, 0.1082, 0.5451], ["O", 0.8563, 0.0751, 0.32], ["O", 0.7469, 0.3337, 0.5099], ["Si", 0.0543, 0.2465, 0.0743], ["Hf", 0.5589, 0.4268, 0.8597], ["O", 0.4835, 0.8635, 0.6079], ["O", 0.027, 0.0075, 0.5084], ["Si", 0.4728, 0.3153, 0.3945], ["Hf", 0.977, 0.2294, 0.7883], ["O", 0.9006, 0.5017, 0.4206], ["O", 0.1983, 0.0461, 0.8968], ["Si", 0.9299, 0.1858, 0.2844], ["Si", 0.1082, 0.4708, 0.2139], ["O", 0.2135, 0.3207, 0.5205], ["Hf", 0.2464, 0.3192, 0.712], ["O", 0.854, 0.1167, 0.8058], ["O", 0.2142, 0.5372, 0.1519], ["Si", 0.7708, 0.2585, 0.61], ["Si", 0.7702, 0.77, 0.4005], ["O", 0.9254, 0.5048, 0.844], ["O", 0.2162, 0.8444, 0.4243], ["O", 0.5132, 0.3186, 0.5215], ["Si", 0.2396, 0.4224, 0.4384], ["Hf", 0.0591, 0.8352, 0.4859], ["O", 0.5455, 0.2735, 0.0972], ["O", 0.1056, 0.196, 0.6733], ["Hf", 0.5916, 0.4216, 0.159], ["O", 0.8498, 0.2892, 0.2996], ["O", 0.0934, 0.6225, 0.7629], ["Si", 0.1582, 0.7349, 0.7247], ["Hf", 0.848, 0.0242, 0.4703], ["O", 0.2494, 0.2588, 0.8636], ["Hf", 0.7055, 0.0396, 0.8513], ["Hf", 0.1183, 0.1528, 0.5047], ["Hf", 0.3359, 0.8464, 0.3166], ["O", 0.42, 0.1946, 0.3556], ["O", 0.1817, 0.7261, 0.0527], ["O", 0.2643, 0.0843, 0.4678], ["O", 0.0787, 0.7926, 0.6364], ["Hf", 0.4873, 0.5812, 0.3932], ["O", 0.5495, 0.4983, 0.014], ["O", 0.1276, 0.5283, 0.9498], ["Si", 0.4801, 0.9182, 0.7325], ["O", 0.688, 0.9912, 0.511], ["O", 0.5999, 0.7222, 0.9805], ["O", 0.9757, 0.1705, 0.1558], ["O", 0.3475, 0.5998, 0.9856], ["Hf", 0.4857, 0.6467, 0.0724], ["O", 0.007, 0.5564, 0.2365], ["O", 0.3878, 0.1391, 0.9911], ["O", 0.5042, 0.5625, 0.2207], ["O", 0.3779, 0.4168, 0.3878], ["O", 0.7424, 0.4602, 0.2061], ["O", 0.4541, 0.6022, 0.5654], ["O", 0.0351, 0.688, 0.4149], ["Si", 0.9455, 0.6047, 0.3504], ["O", 0.5221, 0.2724, 0.8796], ["O", 0.4409, 0.9725, 0.3792], ["O", 0.0394, 0.1984, 0.3723], ["O", 0.4007, 0.2518, 0.6893], ["O", 0.0903, 0.3937, 0.7684], ["O", 0.4531, 0.7417, 0.3802]]}, "run_times": ["r²SCAN and HSE06 on the channel's crystal in our DFT code (8 atoms): 9 s on 16 vCPUs (AMD EPYC).", "melt, quench and vibrations of the glass with PET-MAD, 6 runs (105 atoms): 2,410 to 2,754 s each on 4 vCPUs (AMD EPYC).", "r²SCAN relaxation of the glass in our DFT code, 6 runs (105 atoms): 123 to 707 s each on 16 vCPUs (AMD EPYC, Intel Xeon).", "levels of the glass in our DFT code, once with HSE06 and twice with dielectric-dependent PBE0, 6 runs (105 atoms): 325 to 522 s each on 16 vCPUs (AMD EPYC).", "melt and quench of the insulator on the channel with PET-MAD, 10 runs (240 atoms): 622 to 1,269 s each on 16 vCPUs (AMD EPYC, Intel Xeon).", "r²SCAN relaxation of the stack in our DFT code, 10 runs (240 atoms): 90 to 323 s each on 16 vCPUs (AMD EPYC, Intel Xeon)."]}